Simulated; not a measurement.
{"formula": "Rb2TbYO4", "space_group": "P-3m1", "property": "point defect", "of": {"defect": "Gd on Tb's site"}, "method": {"name": "HSE06 supercell at one k-point, with the atoms held where r²SCAN left them after a search in PBEsol, and corrected for its size, with the 4f electrons of Gd held in the core, as many as Gd³⁺ has", "program": "VASP 6.6.1, with our DFT code for the band gap and the permittivities, and pydefect 0.10.1 for the correction", "known_error": "This sort of defect wasn't checked systematically, but donors' levels deeper than 0.1 eV were 0.3 eV from measured ones on average, and anion vacancies' 0.5 eV; any level at which the 4f shell of Gd gains or loses an electron is missing, and so is any charge that needs one."}, "notes": ["Charges from +2 to −2 were calculated, in a supercell of 72 atoms whose images lie 10.5 Å apart. There, at one mean-value k-point, away from Γ, VASP relaxed 14 defect structures with PBEsol, and then, with r²SCAN, the best at each charge that the defect held. A relaxation stops, often at its first step in the second functional, once it is predicted to gain under 4 meV more in the first or 8 meV in the second, and that gain is counted. One that runs out of steps may have up to 50 meV left. The size correction (after Kumagai and Oba) uses a static permittivity of 9.9 to 15.9 by axis.", "An electron that might trap itself beside it wasn't sought.", "The remaining notes are on the crystal's structure and ground state.", "Tb is calculated as trivalent, with its 4f electrons held in the core, so their moment and levels are left out. Its PAW file is pslibrary's, regenerated with an added f projector that was set by agreement with VASP.", "Tb's filled 4f level can really lie above the anions' bands, and narrow the gap greatly.", "The gap in r²SCAN is usually too narrow, unless a real 4f level lies inside it."], "caution": "Some of these results are doubtful; see the notes after them.", "values": {"stable_charges": null, "transition_levels": null}, "structure": {"cell": {"a": 3.489, "c": 13.017}, "sites": [["Rb", "2d", "1/3", "2/3", 0.2505], ["Tb", "1a", 0, 0, 0], ["Y", "1b", 0, 0, 0.5], ["O", "2d", "1/3", "2/3", 0.5877], ["O", "2d", "1/3", "2/3", 0.9112]], "relaxed_in": "r²SCAN", "starting_structure": "a calculated one from the Open Quantum Materials Database"}, "ground_state": {"method": "r²SCAN", "program": "our DFT code", "energy_above_hull_meV_per_atom": 0, "magnetic_order_without_4f_moments": "none"}, "notes_on_the_results": {"notes": ["VASP then ran HSE06 on two of the defect's structures and on the perfect cell, with the atoms held. Those are the states that were stable in r²SCAN or might become so, and the hybrid hasn't tested any other charge. The valence-band top is the perfect cell's highest level, moved by r²SCAN's step from its k-point to the true top, and the gap of 5.3 eV is HSE06's by our DFT code. The 4f electrons of Tb are held in the core, so any band edge, level or trapping that they would bring is left out.", "Its levels in HSE06 aren't settled, since the study in r²SCAN, with self-interaction taken out, traps a hole on it, and the hybrid binds it less than that study does, and by under 0.6 eV if at all, on a structure from that study.", "Counting from the valence-band top, the study from r²SCAN's energies, in the same gap, has (+1/0) at 0.47 eV. That study's energy at a charge of +1 isn't plain r²SCAN's, whose self-interaction tends to spread a carrier. The trapped hole's energy is taken from its orbital, as calculated in the same structure without that carrier. Not all of that study's levels are settled.", "These further numbers aren't settled. By HSE06's own states, at +1 and 0, (+1/0) lies 0.11 eV above the valence-band top."]}, "run_times": {"this_property": ["Our DFT code, r²SCAN single point (8 atoms, 98 k-points): 7 s on 4 vCPUs (Intel Xeon).", "Our DFT code, HSE06 single point with band energies (8 atoms, 54 k-points, bands at 2 k-points): 17 s on 16 vCPUs (AMD EPYC).", "Our DFT code, r²SCAN single point with band energies (8 atoms, 225 k-points, bands at 4 k-points): 11 s on 4 vCPUs (Intel Xeon).", "Our DFT code, r²SCAN DFPT Γ-point phonons, permittivity and Born charges with their ground state (8 atoms, 98 k-points, 128-point k-mesh for the field's response in a reduced basis, 576-point k-mesh for the sum of the electric susceptibility): 57 s on 16 vCPUs (AMD EPYC).", "pydefect, finite-size charge corrections, 17 runs: 2 to 5 s each on 4 vCPUs (AMD EPYC), summing to 42 s.", "Its runs, timed or not, include those on the perfect crystal, and the semilocal search for the defect's structures."]}}